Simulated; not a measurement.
{"formula": "YSc4Mg15", "space_group": "P4/mmm", "property": "relaxed structure and formation energy", "method": {"name": "r²SCAN", "program": "dft", "known_error": "On alloys and other crystals with few anions or none in our tests, it missed measured formation enthalpies by 0.05 eV per atom and volumes by 1.5% on average. Its competing phases and elements may have used any of our builds. Put on one zero, their energies agreed within 0.13 meV per atom in nine of ten, but about one magnetic run in fifty ended in another state."}, "notes": ["A learned potential took the relaxation's first steps, and DFT finished it. No distortion of lower symmetry was looked for, except any that an order of spins or orbitals brings, so the crystal may be unstable against one.", "The hull is built from a list of measured and predicted phases of these elements, in the same method. Most of those were relaxed by a learned potential and then loosely by DFT, which in a few left the potential's cell as it was.", "In our tests the cohesive energies of 22 transition metals missed by 0.4 eV per atom on average, and a compound carries its elements' errors in proportion.", "The states at the Fermi level are averaged over about 0.1 eV.", "A label such as Sc1 counts that element's sites, in the structure's order.", "The formation energy is relative to hcp Y (ferromagnetic in r²SCAN, unlike the real metal; the moments lower that metal by about 40 meV per Y atom), hcp Sc (ferromagnetic in r²SCAN, unlike the real metal; the moments lower that metal by about 40 meV per Sc atom) and hcp Mg.", "Our list of phases has no other structure of this formula, so none was compared."], "caution": "Some of these results are doubtful; see the notes after them.", "values": {"formation_energy_eV_per_atom": -0.038, "energy_above_hull_meV_per_atom": 8, "cohesive_energy_eV_per_atom": 2.33, "band_gap_eV": 0.0, "states_at_fermi_level_per_eV_per_atom": 0.86, "unenhanced_sommerfeld_coefficient_mJ_per_K2_per_mol_of_atoms": 2.03, "density_g_per_cm3": 2.25, "volume_Å3_per_atom": 23.4, "magnetic_order": "antiferromagnetic", "kind_of_order_is_decided_in_this_method": true, "net_moment_μB_per_formula_unit": 0.0, "dimensions_of_bonding": 3, "is_polar": false, "nearest_neighbours_Å": {"Sc–Mg": 3.16, "Mg–Mg": 3.17, "Y–Mg": 3.24}, "neighbours": {"Y": "12 Mg (4 at 3.24 and 8 at 3.29 Å) [cuboctahedron]", "Sc1 and Sc2": "12 Mg at 3.16 to 3.24 Å [cuboctahedron]", "Mg1": "4 Y at 3.24 Å and 8 Mg at 3.29 Å [cuboctahedron]", "Mg2 and Mg6": "4 Sc at 3.16 to 3.17 Å and 8 Mg at 3.17 to 3.24 Å [cuboctahedron]", "Mg3 and Mg4": "8 Mg at 3.17 to 3.19 Å and 4 Sc at 3.24 Å [cuboctahedron]", "Mg5": "2 Sc at 3.19 Å, 8 Mg (2 at 3.19, 4 at 3.24 and 2 at 3.29 Å) and 2 Y at 3.29 Å [cuboctahedron]"}, "lowest_mixture_of_other_formulas": [{"formula": "ScMg3", "space_group": "P6_3/mmc", "share_of_atoms": 0.75, "formation_energy_eV_per_atom": -0.033, "structure_is_from": "the Materials Project"}, {"formula": "Y2Mg7", "space_group": "Cmcm", "share_of_atoms": 0.225, "formation_energy_eV_per_atom": -0.092, "structure_is_by_analogy": true}, {"formula": "ScMg", "space_group": "Pm-3m", "share_of_atoms": 0.025, "formation_energy_eV_per_atom": -0.039, "structure_is_from": "the Materials Project"}], "energy_above_that_mixture_meV_per_atom": 8}, "structure": {"cell": {"a": 4.582, "c": 22.285}, "sites": [["Y", "1a", 0, 0, 0], ["Sc", "2g", 0, 0, 0.2054], ["Sc", "2g", 0, 0, 0.4022], ["Mg", "1c", 0.5, 0.5, 0], ["Mg", "2e", 0, 0.5, 0.5], ["Mg", "2h", 0.5, 0.5, 0.2056], ["Mg", "2h", 0.5, 0.5, 0.4019], ["Mg", "4i", 0, 0.5, 0.1061], ["Mg", "4i", 0, 0.5, 0.3038]], "relaxed_in": "r²SCAN", "before_relaxation": {"source": "a calculated one from the Alexandria database", "space_group": "P4/mmm", "cell": {"a": 4.588, "c": 22.256}, "sites": [["Y", "1a", 0, 0, 0], ["Sc", "2g", 0, 0, 0.2056], ["Sc", "2g", 0, 0, 0.4023], ["Mg", "1c", 0.5, 0.5, 0], ["Mg", "2e", 0, 0.5, 0.5], ["Mg", "2h", 0.5, 0.5, 0.2058], ["Mg", "2h", 0.5, 0.5, 0.402], ["Mg", "4i", 0, 0.5, 0.1063], ["Mg", "4i", 0, 0.5, 0.3038]]}}, "notes_on_the_results": {"notes": ["The relaxed crystal is itself among the listed phases, one from Alexandria.", "Only some starts reach its moments, and DFT often gives such a metal moments that the real one lacks, so this one's may not be real."]}, "run_times": {"relaxation_and_ground_state": ["The learned potential PET-MAD, first guess at the structure, which DFT may not use (20 atoms): 13 s on 4 vCPUs (AMD EPYC).", "r²SCAN single point, 18 runs (20 atoms): from 14 s (64 k-points, light settings) to 64 s (64 k-points, spin-polarised, light settings) on 4 vCPUs (AMD EPYC), summing to 9.8 min.", "r²SCAN single point, 28 runs: from 13 s (40 atoms, 49 k-points, spin-polarised, light settings) to 1.9 min (40 atoms, 256 k-points, spin-polarised) on 16 vCPUs (AMD EPYC), summing to 18 min.", "r²SCAN relaxation, 3 runs: from 22 s (20 atoms, 98 k-points, 8 steps) to 3.6 min (40 atoms, 256 k-points, spin-polarised, 6 steps) on 16 vCPUs (AMD EPYC), summing to 4.3 min.", "r²SCAN single point with band energies (40 atoms, 256 k-points, bands at 44 k-points, spin-polarised): 2.4 min on 16 vCPUs (AMD EPYC).", "Together these used 7.2 vCPU-hours."]}}